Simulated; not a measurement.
{"formula": "Tl2PdCl4", "space_group": "P4/mmm", "property": "dielectric response", "method": {"name": "r²SCAN perturbation theory for the field, and r²SCAN+rVV10 finite displacements for the vibrations, at 0 K", "program": "dft", "known_error": "In our tests against measurements, in r²SCAN, electronic permittivities under 5, in transition metals' compounds, were typically 10% off (4 crystals), and static ones under 20 were 4% off (85, mostly measured at room temperature)."}, "notes": ["In our tests on crystals that have gaps under 1.5 eV and no Pb or Bi, the electronic permittivity was up to 40% off.", "The indices and the reflectance, at normal incidence, hold well below the gap and above the vibrations, and the polarisability is by Clausius and Mossotti's relation. A single permittivity is a mean over directions, and the single index and the reflectance follow from the mean electronic permittivity. The principal indices are listed lowest first, and the birefringence is their spread.", "Tensors have x along a and y in the plane of a and b, and a Born tensor is that of the atom at its site's listed position, with a row for each direction of the field.", "The listed frequencies are harmonic, at Γ and transverse, with each degenerate set given once. Stability away from Γ wasn't calculated.", "The values leave out spin–orbit coupling."], "caution": "The crystal's structure or ground state is in some doubt; see the notes after the results.", "structure": {"cell": {"a": 7.081, "c": 4.136}, "sites": [["Tl", "2e", 0, 0.5, 0.5], ["Pd", "1a", 0, 0, 0], ["Cl", "4j", 0.2312, 0.2312, 0]], "relaxed_in": "r²SCAN+rVV10", "starting_structure": "a measured one from the Crystallography Open Database"}, "values": {"static_permittivity": 10.0, "electronic_permittivity": 3.81, "ionic_permittivity": 6.23, "refractive_index": 1.95, "principal_refractive_indices": [1.896, 1.979, 1.979], "birefringence": 0.083, "reflectance_below_the_gap": 0.104, "electronic_polarisability_Å3_per_formula_unit": 23.9, "static_permittivity_tensor": [[9.2, 0, 0], [0, 9.2, 0], [0, 0, 11.7]], "electronic_permittivity_tensor": [[3.92, 0, 0], [0, 3.92, 0], [0, 0, 3.6]], "born_charges_e": [{"site": "Tl", "mean": 1.91, "tensor": [[1.05, 0, 0], [0, 2.44, 0], [0, 0, 2.24]]}, {"site": "Pd", "mean": 0.84, "tensor": [[1.26, 0, 0], [0, 1.26, 0], [0, 0, 0.01]]}, {"site": "Cl", "mean": -1.17, "tensor": [[-1.19, 0.05, 0], [0.05, -1.19, 0], [0, 0, -1.12]]}], "infrared_active_frequencies_cm-1": [51, 58, 59, 148, 175, 317], "permittivity_that_each_adds": [0.06, 2.39, 3.07, 0.32, 0.25, 0.15], "other_optical_frequencies_cm-1": [39, 95, 112, 114, 206, 264, 297], "highest_polar_longitudinal_frequency_cm-1": 326}, "measured": ["Measured: highest zone-centre phonon 325.5 cm⁻¹ (powder, far-infrared absorption)."], "ground_state": {"method": "r²SCAN+rVV10", "program": "dft", "energy_above_hull_meV_per_atom": 11, "magnetic_order": "none"}, "notes_on_the_results": {"notes": ["Of the 6.23 that the ions add to the mean permittivity, 3.07 comes from the vibration at 59 cm⁻¹ (kinetic energy 48% Tl, 27% Cl and 26% Pd) and 2.39 from that at 58 cm⁻¹ (39% Pd, 37% Tl and 24% Cl). The polar vibrations' mean frequency, weighted by what each adds and taken over inverse squares, is 62 cm⁻¹.", "The lowest optical vibration's kinetic energy is 100% Tl, and the highest one's 55% Cl and 45% Pd.", "The structure's symmetry forbids piezoelectricity.", "The remaining notes are on the crystal's structure and ground state.", "Its volume ends 6% smaller than in the measured structure from which it began, which is beyond the usual error.", "In our tests on compounds of Rh, Ir, Pd, Pt or Au with oxygen or a halogen, so narrow a gap in r²SCAN+rVV10 was typically 45 to 65% narrower than HSE06's, which may itself be too wide."]}, "run_times": {"this_property": ["r²SCAN+rVV10 finite-difference Γ-point phonons with their ground state (7 atoms, 72 k-points): 19 s on 16 vCPUs (AMD EPYC).", "r²SCAN DFPT permittivity and Born charges with their ground state (7 atoms, 72 k-points, further k-points of its own for the field's response): 21 s on 4 vCPUs (AMD EPYC).", "Together these used 6.5 vCPU-minutes."]}}